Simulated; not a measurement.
{"formula": "SrAu2P4", "space_group": "Fddd", "property": "elastic stiffness", "method": {"name": "r²SCAN, from the stresses under strains of about 1% with the atoms relaxed, at 0 K", "program": "dft", "known_error": "In our tests of r²SCAN on semiconductors and insulators without moments, the bulk modulus was typically 6% from the measured one (167 crystals), and the shear modulus 4%, mostly too high (57)."}, "notes": ["The constants are the independent ones, in Voigt's notation, with x along a and y in the plane of a and b.", "The first three moduli are a polycrystal's, as Hill's means of Reuss's and Voigt's bounds, and they give the sound speeds and the Debye temperature. The hydrostatic bulk modulus is a single crystal's, in the limit of zero pressure. The minimum conductivity is Cahill's estimate of what vibrations alone would carry in the same solid fully disordered, at high temperature, and isn't the crystal's.", "An elastically stable crystal can still have unstable vibrations.", "The values leave out spin–orbit coupling."], "caution": "Some of these results are doubtful; see the notes after them.", "values": {"bulk_modulus_GPa": 47.8, "shear_modulus_GPa": 14.8, "young_modulus_GPa": 40.3, "poisson_ratio": 0.36, "elastically_stable": true, "elastic_constants_GPa": {"C11": 101, "C12": 71.1, "C13": 38.3, "C22": 76.0, "C23": 22.1, "C33": 55.5, "C44": 4.8, "C55": 10.6, "C66": 50.0}, "density_g_per_cm3": 6.44, "hydrostatic_bulk_modulus_GPa": 40.5, "bulk_modulus_bounds_GPa": [40.5, 55.1], "shear_modulus_bounds_GPa": [9.9, 19.8], "universal_anisotropy_index": 5.4, "bulk_over_shear_modulus": 3.22, "young_moduli_along_x_y_z_GPa": [28.2, 25.4, 40.1], "linear_compressibilities_along_x_y_z_per_TPa": [-6.76, 14.6, 16.9], "longitudinal_sound_speed_km_per_s": 3.24, "transverse_sound_speed_km_per_s": 1.52, "mean_sound_speed_km_per_s": 1.71, "debye_temperature_K": 181, "minimum_lattice_thermal_conductivity_W_per_m_K": 0.44}, "structure": {"origin_choice": 2, "cell": {"a": 6.182, "b": 9.184, "c": 21.999}, "sites": [["Sr", "8a", 0.125, 0.125, 0.125], ["Au", "16g", 0.125, 0.125, 0.2949], ["P", "32h", 0.0551, 0.014, 0.5476]], "relaxed_in": "r²SCAN", "starting_structure": "a calculated one, made by putting other elements into a structure from the Materials Project or the Crystallography Open Database and relaxing it with the learned potential PET-OMat"}, "ground_state": {"method": "r²SCAN", "program": "dft", "energy_above_hull_meV_per_atom": 22, "magnetic_order": "none"}, "notes_on_the_results": {"notes": ["The crystal is so anisotropic that its polycrystal's moduli are only a rough guide.", "The remaining notes are on the crystal's structure and ground state.", "In r²SCAN, a gap as narrow as this crystal's is often half the real one, or less."]}, "run_times": {"this_property": ["r²SCAN relaxation in a fixed cell for the elastic constants, 6 runs (14 atoms, 12×12×12 k-mesh, 5 steps): 4.1 to 5.6 min each on 16 vCPUs (AMD EPYC), summing to 30 min."]}}